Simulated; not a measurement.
{"formula": "Au8Al2Si", "space_group": "Immm", "property": "relaxed structure and formation energy", "method": {"name": "r²SCAN", "program": "our DFT code", "known_error": "On alloys and other crystals with few anions or none in our tests, it missed measured formation enthalpies by 0.05 eV per atom and volumes by 1.5% on average. Its competing phases and elements may have used any of our builds. Put on one zero, their energies agreed within 0.13 meV per atom in nine of ten, but about one magnetic run in fifty ended in another state."}, "notes": ["A learned potential took the relaxation's first steps, and DFT finished it. No distortion of lower symmetry was looked for, except any that an order of spins or orbitals brings, so the crystal may be unstable against one.", "The values with spin–orbit coupling rest on a further run, with no atom moved. All the others leave it out. In our tests on six compounds, our DFT code and VASP differed by 0.01 eV per atom on average in the coupling's effect on the formation energy.", "The hull is built from a list of measured and predicted phases of these elements, in the same method. Most of those were relaxed by a learned potential and then loosely by DFT, which in a few left the potential's cell as it was.", "In our tests the cohesive energies of 22 transition metals missed by 0.4 eV per atom on average, and a compound carries its elements' errors in proportion.", "The states at the Fermi level are averaged over about 0.1 eV.", "A label such as Au1 counts that element's sites, in the structure's order.", "The formation energy is relative to fcc Au, fcc Al and diamond Si.", "Our list of phases has no other structure of this formula, so none was compared."], "caution": "Some of these results are doubtful; see the notes after them.", "structure": {"cell": {"a": 4.307, "b": 6.354, "c": 13.858}, "sites": [["Au", "4g", 0, 0.2646, 0], ["Au", "4i", 0, 0, 0.199], ["Au", "8l", 0, 0.2392, 0.3663], ["Al", "4j", 0.5, 0, 0.3277], ["Si", "2b", 0, 0.5, 0.5]], "relaxed_in": "r²SCAN", "before_relaxation": {"source": "a calculated one from the Alexandria database", "space_group": "Immm", "cell": {"a": 4.302, "b": 6.408, "c": 14.14}, "sites": [["Au", "4g", 0, 0.2656, 0], ["Au", "4i", 0, 0, 0.1974], ["Au", "8l", 0, 0.2372, 0.3661], ["Al", "4j", 0.5, 0, 0.324], ["Si", "2b", 0, 0.5, 0.5]]}}, "values": {"formation_energy_eV_per_atom": -0.126, "energy_above_hull_meV_per_atom": 67, "cohesive_energy_eV_per_atom": 3.69, "band_gap_eV": 0.0, "states_at_fermi_level_per_eV_per_atom": 0.27, "unenhanced_sommerfeld_coefficient_mJ_per_K2_per_mol_of_atoms": 0.65, "density_g_per_cm3": 14.52, "volume_Å3_per_atom": 17.24, "magnetic_order": "none", "formation_energy_with_spin_orbit_eV_per_atom": -0.14, "band_gap_with_spin_orbit_eV": 0.0, "states_at_fermi_level_with_spin_orbit_per_eV_per_atom": 0.28, "dimensions_of_bonding": 3, "is_polar": false, "nearest_neighbours_Å": {"Au–Si": 2.49, "Au–Al": 2.69, "Au–Au": 2.77}, "neighbours": {"Au1": "2 Si at 2.73 Å, 2 Al at 2.82 Å and 8 Au at 2.84 to 3.36 Å", "Au2": "8 Au (2 at 2.77, 4 at 2.86 and 2 at 3.23 Å) and 4 Al (2 at 2.80 and 2 at 3.20 Å)", "Au3": "1 Si at 2.49 Å, 3 Al (2 at 2.69 and 1 at 3.16 Å) and 6 Au at 2.77 to 3.04 Å", "Al": "12 Au (8 at 2.69 to 2.82 and 4 at 3.16 to 3.20 Å) [anticuboctahedron]", "Si": "8 Au (4 at 2.49 and 4 at 2.73 Å) [cube]"}, "lowest_mixture_of_other_formulas": [{"formula": "Au4Al", "space_group": "P2_13", "share_of_atoms": 0.909, "formation_energy_eV_per_atom": -0.212, "structure_is_from": "the Materials Project"}, {"formula": "Si", "share_of_atoms": 0.091}], "energy_above_that_mixture_meV_per_atom": 67}, "notes_on_the_results": {"notes": ["In a separate calculation of its elastic constants at 0 K, a strain lowered the structure's energy, so it came out mechanically unstable. These values are for it undistorted.", "No lower state came from starting with parallel spins."]}, "run_times": {"relaxation_and_ground_state": ["The learned potential PET-MAD, first guess at the structure, which DFT may not use (11 atoms): 7 s on 4 vCPUs (AMD EPYC).", "Our DFT code, r²SCAN single point, 5 runs (11 atoms): from 12 s (200 k-points, light settings) to 76 s (480 k-points) on 4 vCPUs, summing to 2.5 min.", "Our DFT code, r²SCAN relaxation, 2 runs (11 atoms): 12 s (200 k-points, 10 steps) and 16 s (480 k-points, 6 steps) on 16 vCPUs (AMD EPYC).", "Our DFT code, r²SCAN single point with band energies (11 atoms, 243 k-points, bands at 220 k-points): 11 s on 16 vCPUs (AMD EPYC).", "Our DFT code, r²SCAN single point with density of states (11 atoms, 135 k-points, 1,080-point k-mesh for the density of states): 9 s on 16 vCPUs (AMD EPYC).", "Our DFT code, r²SCAN+SOC single point with density of states (11 atoms, 135 k-points, 1,080-point k-mesh for the density of states): 31 s on 16 vCPUs (AMD EPYC).", "Together these used 32 vCPU-minutes."]}}